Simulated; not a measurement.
{"material": "amorphous Al₀.₉Sc₀.₁O₁.₅ on 4H-SiC", "family": "amorphous insulators on GaN and silicon carbide", "design": {"channel": "4H-SiC", "host": "Al", "guest": "Sc", "share": 0.1, "nitrogen": 0}, "what": "one periodic stack of amorphous Al₀.₉Sc₀.₁O₁.₅ and 4H-SiC(0001), with two interfaces", "formula": "Al41Sc5C120H24O81Si120", "method": "Quenched from the melt with the learned potential PET-MAD, and partly relaxed in r²SCAN with the channel's inner planes held. The barriers use this stack's line-up, HSE06 edges for the channel, and dielectric-dependent PBE0 edges for the vibrating glass. The channel is two mirrored halves, whose backs are capped with hydrogen and face each other across a gap.", "check_against_measurements": {"summary": "Barriers for holes were compared with 18 photoemission values from three groups, mostly of simple oxides on GaN. A change of insulator within one group's values was 0.63 eV off, against 1.03 eV for predicting no change, but among the metal oxides alone it was hardly better than predicting no change. Barriers for electrons failed the same check (1.6 eV off, no better than no change), and oxynitrides, the interface's own dipole and the other properties are unchecked.", "properties": {"barrier for holes": {"bar": "missed, with an error in a change of 0.63 eV, where 0.5 was allowed and predicting no change gives 1.03", "least_change_taken_as_resolved": "0.65 eV"}}, "failed": {"barrier for electrons": "an error in a change of 1.63 eV, against a bar of 0.50 and 1.60 for predicting no change"}}, "known_limit": "Against 12 measured cases on GaN and SiC, ten of this method's conduction edges were within about 0.8 eV, as often high as low. MgO's was about 3 eV too low, and that of an oxide of Al and Ti 1.5 eV too high. So a change in the barrier for electrons between insulators was no better than predicting none.", "caveats": ["By our own rule, a cell is partly crystallised if its cations' strongest Bragg peak is over half a perfect crystal's. Glassy ones have 0.15 to 0.4 of it, and some lie between.", "The hybrid's gaps of these glasses can miss those of real films by about 2 eV either way. Silica's is 9.9 eV against a measured 8.9 (Afanas'ev and Stesmans, 2000), and MgO's barriers on GaN are 2.3 eV for holes and 0.1 for electrons, against a measured 1.2 and 2.8 (Supardan and colleagues, 2019)."], "against_photoemission": "This very pair wasn't compared. In the check's Al₂O₃ on 4H-SiC, the insulator's conduction edge over the channel's valence edge is 0.82 eV below one group's measured value, and the barrier for holes is 0.71 eV above one group's measured value. This design may miss by another amount.", "quench_ps": 13.8, "partly_crystallised": false, "strongest_bragg_peak_of_the_cations": 0.221, "barriers_ev": {"electrons": 1.183, "holes": 2.682}, "r2scan_gap_at_one_k_point_ev": 2.79, "largest_force_left_ev_angstrom": 0.032, "structure_from_learned_potential": {"lattice_angstrom": [[9.228, 5.328, 0.0], [-9.228, 5.328, 0.0], [0.0, 0.0, 44.488]], "sites_fractional": [["Si", 0.0009, 0.5002, 0.6183], ["Si", 0.1674, 0.8375, 0.6168], ["Si", 0.002, 0.0027, 0.6155], ["Si", 0.1659, 0.3343, 0.614], ["Si", 0.3317, 0.6684, 0.6167], ["Si", 0.3326, 0.1692, 0.6148], ["Si", 0.4963, 0.4989, 0.6152], ["Si", 0.6619, 0.8313, 0.6168], ["Si", 0.4986, 0.002, 0.6161], ["Si", 0.6644, 0.3377, 0.6168], ["Si", 0.8331, 0.6742, 0.6167], ["Si", 0.8343, 0.1725, 0.6175], ["C", 0.1658, 0.6688, 0.6033], ["C", 0.3328, 0.0023, 0.6018], ["C", 0.1664, 0.169, 0.6009], ["C", 0.332, 0.5028, 0.6018], ["C", 0.498, 0.8343, 0.6022], ["C", 0.4979, 0.335, 0.601], ["C", 0.6636, 0.6664, 0.602], ["C", 0.8312, 0.0006, 0.6036], ["C", 0.6663, 0.1695, 0.6029], ["C", 0.8356, 0.5046, 0.6038], ["C", 0.0014, 0.836, 0.6017], ["C", 0.0003, 0.3362, 0.6016], ["Si", 0.1662, 0.6668, 0.5601], ["Si", 0.3332, 0.0002, 0.5594], ["Si", 0.1665, 0.1669, 0.5588], ["Si", 0.3331, 0.5008, 0.5592], ["Si", 0.4996, 0.8334, 0.5596], ["Si", 0.4998, 0.3336, 0.5591], ["Si", 0.6662, 0.6665, 0.5595], ["Si", 0.8326, 0.0, 0.5602], ["Si", 0.6667, 0.1672, 0.56], ["Si", 0.8342, 0.501, 0.5604], ["Si", 0.0003, 0.8335, 0.5594], ["Si", 0.9997, 0.3339, 0.5594], ["C", 0.1667, 0.5, 0.5454], ["C", 0.3333, 0.8333, 0.5454], ["C", 0.1667, 1.0, 0.5454], ["C", 0.3333, 0.3333, 0.5454], ["C", 0.5, 0.6667, 0.5454], ["C", 0.5, 0.1667, 0.5454], ["C", 0.6667, 0.5, 0.5454], ["C", 0.8333, 0.8333, 0.5454], ["C", 0.6667, 1.0, 0.5454], ["C", 0.8333, 0.3333, 0.5454], ["C", 0.0, 0.6667, 0.5454], ["C", 0.0, 0.1667, 0.5454], ["Si", 0.1667, 0.5, 0.5028], ["Si", 0.3333, 0.8333, 0.5028], ["Si", 0.1667, 1.0, 0.5028], ["Si", 0.3333, 0.3333, 0.5028], ["Si", 0.5, 0.6667, 0.5028], ["Si", 0.5, 0.1667, 0.5028], ["Si", 0.6667, 0.5, 0.5028], ["Si", 0.8333, 0.8333, 0.5028], ["Si", 0.6667, 1.0, 0.5028], ["Si", 0.8333, 0.3333, 0.5028], ["Si", 0.0, 0.6667, 0.5028], ["Si", 0.0, 0.1667, 0.5028], ["C", 0.1667, 0.6667, 0.4886], ["C", 0.3333, 0.0, 0.4886], ["C", 0.1667, 0.1667, 0.4886], ["C", 0.3333, 0.5, 0.4886], ["C", 0.5, 0.8333, 0.4886], ["C", 0.5, 0.3333, 0.4886], ["C", 0.6667, 0.6667, 0.4886], ["C", 0.8333, 0.0, 0.4886], ["C", 0.6667, 0.1667, 0.4886], ["C", 0.8333, 0.5, 0.4886], ["C", 0.0, 0.8333, 0.4886], ["C", 0.0, 0.3333, 0.4886], ["Si", 0.1667, 0.6667, 0.4462], ["Si", 0.3333, 0.0, 0.4462], ["Si", 0.1667, 0.1667, 0.4462], ["Si", 0.3333, 0.5, 0.4462], ["Si", 0.5, 0.8333, 0.4462], ["Si", 0.5, 0.3333, 0.4462], ["Si", 0.6667, 0.6667, 0.4462], ["Si", 0.8333, 0.0, 0.4462], ["Si", 0.6667, 0.1667, 0.4462], ["Si", 0.8333, 0.5, 0.4462], ["Si", 0.0, 0.8333, 0.4462], ["Si", 0.0, 0.3333, 0.4462], ["C", 1.0, 0.5, 0.4322], ["C", 0.1667, 0.8333, 0.4322], ["C", 0.0, 0.0, 0.4322], ["C", 0.1667, 0.3333, 0.4322], ["C", 0.3333, 0.6667, 0.4322], ["C", 0.3333, 0.1667, 0.4322], ["C", 0.5, 0.5, 0.4322], ["C", 0.6667, 0.8333, 0.4322], ["C", 0.5, 1.0, 0.4322], ["C", 0.6667, 0.3333, 0.4322], ["C", 0.8333, 0.6667, 0.4322], ["C", 0.8333, 0.1667, 0.4322], ["Si", 1.0, 0.5, 0.3896], ["Si", 0.1667, 0.8333, 0.3896], ["Si", 0.0, 0.0, 0.3896], ["Si", 0.1667, 0.3333, 0.3896], ["Si", 0.3333, 0.6667, 0.3896], ["Si", 0.3333, 0.1667, 0.3896], ["Si", 0.5, 0.5, 0.3896], ["Si", 0.6667, 0.8333, 0.3896], ["Si", 0.5, 1.0, 0.3896], ["Si", 0.6667, 0.3333, 0.3896], ["Si", 0.8333, 0.6667, 0.3896], ["Si", 0.8333, 0.1667, 0.3896], ["C", 0.1667, 0.6667, 0.3754], ["C", 0.3333, 0.0, 0.3754], ["C", 0.1667, 0.1667, 0.3754], ["C", 0.3333, 0.5, 0.3754], ["C", 0.5, 0.8333, 0.3754], ["C", 0.5, 0.3333, 0.3754], ["C", 0.6667, 0.6667, 0.3754], ["C", 0.8333, 0.0, 0.3754], ["C", 0.6667, 0.1667, 0.3754], ["C", 0.8333, 0.5, 0.3754], ["C", 0.0, 0.8333, 0.3754], ["C", 0.0, 0.3333, 0.3754], ["H", 0.1667, 0.6667, 0.3514], ["H", 0.3333, 0.0, 0.3514], ["H", 0.1667, 0.1667, 0.3514], ["H", 0.3333, 0.5, 0.3514], ["H", 0.5, 0.8333, 0.3514], ["H", 0.5, 0.3333, 0.3514], ["H", 0.6667, 0.6667, 0.3514], ["H", 0.8333, 0.0, 0.3514], ["H", 0.6667, 0.1667, 0.3514], ["H", 0.8333, 0.5, 0.3514], ["H", 0.0, 0.8333, 0.3514], ["H", 0.0, 0.3333, 0.3514], ["Si", 0.0048, 0.5058, 0.0004], ["Si", 0.1627, 0.8339, 0.0016], ["Si", 0.0042, 0.0063, 0.0011], ["Si", 0.1796, 0.3345, 0.9992], ["Si", 0.3355, 0.6682, 0.0006], ["Si", 0.3316, 0.1611, 0.0009], ["Si", 0.5104, 0.5073, 0.9989], ["Si", 0.6688, 0.838, 0.0012], ["Si", 0.4956, 0.9985, 0.9988], ["Si", 0.671, 0.3355, 0.9995], ["Si", 0.8363, 0.6738, 0.0014], ["Si", 0.8423, 0.1719, 0.9975], ["C", 0.1684, 0.6698, 0.0145], ["C", 0.3326, 0.9983, 0.0152], ["C", 0.1705, 0.1677, 0.0154], ["C", 0.3414, 0.5032, 0.0136], ["C", 0.5011, 0.8367, 0.0143], ["C", 0.5023, 0.334, 0.012], ["C", 0.6693, 0.6703, 0.0151], ["C", 0.8371, 0.0065, 0.0137], ["C", 0.6707, 0.1678, 0.0115], ["C", 0.8342, 0.5024, 0.0139], ["C", 0.0006, 0.8374, 0.0155], ["C", 0.0076, 0.3368, 0.0125], ["Si", 0.1669, 0.6672, 0.0568], ["Si", 0.3329, 0.9993, 0.057], ["Si", 0.1672, 0.1667, 0.0571], ["Si", 0.3351, 0.5005, 0.0563], ["Si", 0.4998, 0.834, 0.0565], ["Si", 0.5005, 0.3338, 0.0561], ["Si", 0.6665, 0.6669, 0.057], ["Si", 0.8341, 0.0019, 0.0565], ["Si", 0.6678, 0.1667, 0.0557], ["Si", 0.8331, 0.5001, 0.0566], ["Si", 0.0001, 0.8342, 0.0573], ["Si", 0.0013, 0.3334, 0.0559], ["C", 0.1667, 0.5, 0.0706], ["C", 0.3333, 0.8333, 0.0706], ["C", 0.1667, 1.0, 0.0706], ["C", 0.3333, 0.3333, 0.0706], ["C", 0.5, 0.6667, 0.0706], ["C", 0.5, 0.1667, 0.0706], ["C", 0.6667, 0.5, 0.0706], ["C", 0.8333, 0.8333, 0.0706], ["C", 0.6667, 1.0, 0.0706], ["C", 0.8333, 0.3333, 0.0706], ["C", 0.0, 0.6667, 0.0706], ["C", 0.0, 0.1667, 0.0706], ["Si", 0.1667, 0.5, 0.1132], ["Si", 0.3333, 0.8333, 0.1132], ["Si", 0.1667, 1.0, 0.1132], ["Si", 0.3333, 0.3333, 0.1132], ["Si", 0.5, 0.6667, 0.1132], ["Si", 0.5, 0.1667, 0.1132], ["Si", 0.6667, 0.5, 0.1132], ["Si", 0.8333, 0.8333, 0.1132], ["Si", 0.6667, 1.0, 0.1132], ["Si", 0.8333, 0.3333, 0.1132], ["Si", 0.0, 0.6667, 0.1132], ["Si", 0.0, 0.1667, 0.1132], ["C", 0.1667, 0.6667, 0.1274], ["C", 0.3333, 0.0, 0.1274], ["C", 0.1667, 0.1667, 0.1274], ["C", 0.3333, 0.5, 0.1274], ["C", 0.5, 0.8333, 0.1274], ["C", 0.5, 0.3333, 0.1274], ["C", 0.6667, 0.6667, 0.1274], ["C", 0.8333, 0.0, 0.1274], ["C", 0.6667, 0.1667, 0.1274], ["C", 0.8333, 0.5, 0.1274], ["C", 0.0, 0.8333, 0.1274], ["C", 0.0, 0.3333, 0.1274], ["Si", 0.1667, 0.6667, 0.1698], ["Si", 0.3333, 0.0, 0.1698], ["Si", 0.1667, 0.1667, 0.1698], ["Si", 0.3333, 0.5, 0.1698], ["Si", 0.5, 0.8333, 0.1698], ["Si", 0.5, 0.3333, 0.1698], ["Si", 0.6667, 0.6667, 0.1698], ["Si", 0.8333, 0.0, 0.1698], ["Si", 0.6667, 0.1667, 0.1698], ["Si", 0.8333, 0.5, 0.1698], ["Si", 0.0, 0.8333, 0.1698], ["Si", 0.0, 0.3333, 0.1698], ["C", 1.0, 0.5, 0.1838], ["C", 0.1667, 0.8333, 0.1838], ["C", 0.0, 0.0, 0.1838], ["C", 0.1667, 0.3333, 0.1838], ["C", 0.3333, 0.6667, 0.1838], ["C", 0.3333, 0.1667, 0.1838], ["C", 0.5, 0.5, 0.1838], ["C", 0.6667, 0.8333, 0.1838], ["C", 0.5, 1.0, 0.1838], ["C", 0.6667, 0.3333, 0.1838], ["C", 0.8333, 0.6667, 0.1838], ["C", 0.8333, 0.1667, 0.1838], ["Si", 1.0, 0.5, 0.2264], ["Si", 0.1667, 0.8333, 0.2264], ["Si", 0.0, 0.0, 0.2264], ["Si", 0.1667, 0.3333, 0.2264], ["Si", 0.3333, 0.6667, 0.2264], ["Si", 0.3333, 0.1667, 0.2264], ["Si", 0.5, 0.5, 0.2264], ["Si", 0.6667, 0.8333, 0.2264], ["Si", 0.5, 1.0, 0.2264], ["Si", 0.6667, 0.3333, 0.2264], ["Si", 0.8333, 0.6667, 0.2264], ["Si", 0.8333, 0.1667, 0.2264], ["C", 0.1667, 0.6667, 0.2406], ["C", 0.3333, 0.0, 0.2406], ["C", 0.1667, 0.1667, 0.2406], ["C", 0.3333, 0.5, 0.2406], ["C", 0.5, 0.8333, 0.2406], ["C", 0.5, 0.3333, 0.2406], ["C", 0.6667, 0.6667, 0.2406], ["C", 0.8333, 0.0, 0.2406], ["C", 0.6667, 0.1667, 0.2406], ["C", 0.8333, 0.5, 0.2406], ["C", 0.0, 0.8333, 0.2406], ["C", 0.0, 0.3333, 0.2406], ["H", 0.1667, 0.6667, 0.2646], ["H", 0.3333, 0.0, 0.2646], ["H", 0.1667, 0.1667, 0.2646], ["H", 0.3333, 0.5, 0.2646], ["H", 0.5, 0.8333, 0.2646], ["H", 0.5, 0.3333, 0.2646], ["H", 0.6667, 0.6667, 0.2646], ["H", 0.8333, 0.0, 0.2646], ["H", 0.6667, 0.1667, 0.2646], ["H", 0.8333, 0.5, 0.2646], ["H", 0.0, 0.8333, 0.2646], ["H", 0.0, 0.3333, 0.2646], ["O", 0.6695, 0.7547, 0.8641], ["Al", 0.8582, 0.3634, 0.9458], ["Al", 0.0741, 0.4363, 0.743], ["Sc", 0.758, 0.1871, 0.7719], ["Al", 0.0153, 0.7587, 0.8495], ["O", 0.6666, 0.7533, 0.7514], ["O", 0.6587, 0.3993, 0.7488], ["O", 0.8411, 0.0417, 0.7509], ["O", 0.841, 0.8558, 0.6979], ["O", 0.0176, 0.4908, 0.6554], ["O", 0.2501, 0.1969, 0.8677], ["O", 0.6399, 0.9571, 0.7053], ["O", 0.9978, 0.1657, 0.6959], ["Al", 0.1585, 0.0166, 0.8804], ["Al", 0.8248, 0.0077, 0.7091], ["O", 0.3196, 0.1223, 0.8046], ["Al", 0.5327, 0.3689, 0.6772], ["O", 0.6992, 0.4942, 0.9078], ["Al", 0.9371, 0.1869, 0.9195], ["Al", 0.497, 0.6804, 0.7375], ["O", 0.5699, 0.334, 0.8567], ["Al", 0.3639, 0.7011, 0.9285], ["O", 0.4801, 0.4894, 0.6528], ["O", 0.3255, 0.6584, 0.965], ["O", 0.3233, 0.343, 0.697], ["O", 0.1335, 0.2968, 0.7487], ["O", 0.4021, 0.4725, 0.8736], ["Al", 0.6951, 0.6927, 0.8274], ["O", 0.6585, 0.9809, 0.7966], ["O", 0.4838, 0.6598, 0.6978], ["Al", 0.7166, 0.4714, 0.7846], ["Al", 0.6594, 0.2473, 0.8378], ["Al", 0.523, 0.2344, 0.7356], ["O", 0.8399, 0.8057, 0.9185], ["O", 0.6366, 0.8124, 0.6538], ["Sc", 0.333, 0.9809, 0.8261], ["O", 0.4817, 0.9855, 0.6529], ["O", 0.082, 0.8047, 0.8118], ["O", 0.5445, 0.0613, 0.8386], ["Al", 0.1138, 0.3769, 0.8112], ["Al", 0.1595, 0.1621, 0.6778], ["O", 0.0131, 0.0144, 0.9641], ["Al", 0.308, 0.3449, 0.7366], ["O", 0.8427, 0.6992, 0.9648], ["O", 0.8245, 0.8354, 0.8035], ["O", 0.6841, 0.3427, 0.9601], ["Al", 0.5801, 0.4019, 0.9369], ["Al", 0.4444, 0.5258, 0.7963], ["Al", 0.2607, 0.7547, 0.88], ["O", 0.118, 0.5008, 0.784], ["O", 0.8535, 0.198, 0.6533], ["O", 0.5287, 0.7029, 0.917], ["O", 0.2074, 0.3201, 0.9641], ["Sc", 0.2064, 0.7162, 0.7752], ["O", 0.9289, 0.3508, 0.9108], ["O", 0.4659, 0.993, 0.963], ["O", 0.1723, 0.8469, 0.6541], ["Al", 0.5107, 0.8552, 0.6773], ["Al", 0.3371, 0.0245, 0.6781], ["O", 0.4114, 0.5088, 0.756], ["O", 0.0871, 0.3791, 0.8536], ["Al", 0.3069, 0.9623, 0.9432], ["O", 0.8332, 0.7135, 0.6523], ["O", 0.271, 0.9181, 0.7554], ["O", 0.1437, 0.8407, 0.9641], ["O", 0.2216, 0.9022, 0.8656], ["Al", 0.4303, 0.3236, 0.8778], ["O", 0.0937, 0.6118, 0.7345], ["Al", 0.2528, 0.0611, 0.7693], ["Al", 0.0136, 0.1376, 0.768], ["Al", 0.9922, 0.4456, 0.875], ["Al", 0.7269, 0.8868, 0.7772], ["O", 0.6495, 0.349, 0.6522], ["O", 0.3564, 0.8758, 0.6991], ["O", 0.8151, 0.3721, 0.8606], ["O", 0.0267, 0.0116, 0.6519], ["O", 0.6608, 0.53, 0.6977], ["O", 0.1235, 0.2473, 0.9106], ["Al", 0.9988, 0.8586, 0.679], ["Al", 0.8255, 0.8855, 0.8848], ["O", 0.8383, 0.0454, 0.8962], ["Sc", 0.1494, 0.6693, 0.6894], ["O", 0.322, 0.1383, 0.964], ["O", 0.882, 0.3417, 0.7402], ["O", 0.1709, 0.3323, 0.6522], ["O", 0.9841, 0.9025, 0.8663], ["Al", 0.4801, 0.6667, 0.878], ["O", 0.062, 0.9985, 0.7696], ["O", 0.6712, 0.8377, 0.9654], ["O", 0.5591, 0.102, 0.7498], ["O", 0.3206, 0.8404, 0.9167], ["O", 0.3564, 0.2193, 0.7484], ["O", 0.261, 0.5925, 0.897], ["O", 0.8194, 0.6335, 0.8463], ["O", 0.3332, 0.6622, 0.6546], ["Al", 0.6902, 0.6965, 0.6803], ["O", 0.1709, 0.0149, 0.6958], ["O", 0.9929, 0.5087, 0.9641], ["O", 0.3277, 0.1683, 0.6521], ["O", 0.063, 0.6366, 0.87], ["O", 0.5351, 0.7058, 0.8133], ["O", 0.9841, 0.7016, 0.6976], ["O", 0.2865, 0.4035, 0.8135], ["Al", 0.2075, 0.3488, 0.8759], ["O", 0.8581, 0.1979, 0.9586], ["Al", 0.5173, 0.8688, 0.8235], ["Al", 0.9615, 0.8152, 0.7859], ["Al", 0.7385, 0.4823, 0.8705], ["Sc", 0.8557, 0.5465, 0.727], ["O", 0.4145, 0.2896, 0.9177], ["Al", 0.0119, 0.3224, 0.6739], ["Al", 0.3315, 0.5034, 0.6772], ["O", 0.9659, 0.2121, 0.798], ["O", 0.3462, 0.8193, 0.8081], ["O", 0.8754, 0.6359, 0.7702], ["O", 0.1671, 0.0026, 0.9202], ["O", 0.157, 0.4674, 0.6996], ["O", 0.7252, 0.323, 0.802], ["Al", 0.2283, 0.2024, 0.9384], ["Al", 0.6748, 0.7139, 0.941], ["O", 0.4287, 0.787, 0.8609], ["Al", 0.9892, 0.8574, 0.9448], ["Al", 0.4281, 0.9268, 0.7368], ["O", 0.3987, 0.7606, 0.7507], ["O", 0.4814, 0.1983, 0.6976], ["O", 0.5535, 0.5234, 0.961], ["O", 0.6084, 0.5224, 0.8053]]}, "structure_after_r2scan": {"lattice_angstrom": [[9.228, 5.328, 0.0], [-9.228, 5.328, 0.0], [0.0, 0.0, 44.488]], "sites_fractional": [["Si", 0.9997, 0.4969, 0.6181], ["Si", 0.1656, 0.834, 0.6164], ["Si", 0.0003, 0.9994, 0.6151], ["Si", 0.1648, 0.3308, 0.6138], ["Si", 0.3308, 0.6653, 0.6167], ["Si", 0.3311, 0.1657, 0.6146], ["Si", 0.4954, 0.4956, 0.615], ["Si", 0.6609, 0.8285, 0.6164], ["Si", 0.4971, 0.9989, 0.6159], ["Si", 0.6631, 0.3345, 0.6166], ["Si", 0.8316, 0.6711, 0.6162], ["Si", 0.833, 0.1696, 0.6172], ["C", 0.1649, 0.6658, 0.6033], ["C", 0.3317, 0.9994, 0.6016], ["C", 0.1652, 0.1662, 0.6008], ["C", 0.331, 0.4999, 0.6018], ["C", 0.4971, 0.8318, 0.6021], ["C", 0.4968, 0.332, 0.6009], ["C", 0.6623, 0.6636, 0.6018], ["C", 0.8301, 0.9981, 0.6035], ["C", 0.6649, 0.1668, 0.6028], ["C", 0.8343, 0.5018, 0.6038], ["C", 0.9998, 0.833, 0.6014], ["C", 0.9995, 0.3334, 0.6015], ["Si", 0.1661, 0.6663, 0.5601], ["Si", 0.333, 0.9998, 0.5593], ["Si", 0.1664, 0.1665, 0.5588], ["Si", 0.333, 0.5003, 0.5592], ["Si", 0.4994, 0.8329, 0.5596], ["Si", 0.4995, 0.333, 0.5591], ["Si", 0.6659, 0.6659, 0.5594], ["Si", 0.8324, 0.9995, 0.5601], ["Si", 0.6664, 0.1666, 0.56], ["Si", 0.8341, 0.5005, 0.5604], ["Si", 0.0001, 0.833, 0.5593], ["Si", 0.9996, 0.3335, 0.5594], ["C", 0.1667, 0.5, 0.5454], ["C", 0.3333, 0.8333, 0.5454], ["C", 0.1667, 1.0, 0.5454], ["C", 0.3333, 0.3333, 0.5454], ["C", 0.5, 0.6667, 0.5454], ["C", 0.5, 0.1667, 0.5454], ["C", 0.6667, 0.5, 0.5454], ["C", 0.8333, 0.8333, 0.5454], ["C", 0.6667, 1.0, 0.5454], ["C", 0.8333, 0.3333, 0.5454], ["C", 0.0, 0.6667, 0.5454], ["C", 0.0, 0.1667, 0.5454], ["Si", 0.1667, 0.5, 0.5028], ["Si", 0.3333, 0.8333, 0.5028], ["Si", 0.1667, 1.0, 0.5028], ["Si", 0.3333, 0.3333, 0.5028], ["Si", 0.5, 0.6667, 0.5028], ["Si", 0.5, 0.1667, 0.5028], ["Si", 0.6667, 0.5, 0.5028], ["Si", 0.8333, 0.8333, 0.5028], ["Si", 0.6667, 1.0, 0.5028], ["Si", 0.8333, 0.3333, 0.5028], ["Si", 0.0, 0.6667, 0.5028], ["Si", 0.0, 0.1667, 0.5028], ["C", 0.1667, 0.6667, 0.4886], ["C", 0.3333, 0.0, 0.4886], ["C", 0.1667, 0.1667, 0.4886], ["C", 0.3333, 0.5, 0.4886], ["C", 0.5, 0.8333, 0.4886], ["C", 0.5, 0.3333, 0.4886], ["C", 0.6667, 0.6667, 0.4886], ["C", 0.8333, 0.0, 0.4886], ["C", 0.6667, 0.1667, 0.4886], ["C", 0.8333, 0.5, 0.4886], ["C", 0.0, 0.8333, 0.4886], ["C", 0.0, 0.3333, 0.4886], ["Si", 0.1667, 0.6667, 0.4462], ["Si", 0.3333, 0.0, 0.4462], ["Si", 0.1667, 0.1667, 0.4462], ["Si", 0.3333, 0.5, 0.4462], ["Si", 0.5, 0.8333, 0.4462], ["Si", 0.5, 0.3333, 0.4462], ["Si", 0.6667, 0.6667, 0.4462], ["Si", 0.8333, 0.0, 0.4462], ["Si", 0.6667, 0.1667, 0.4462], ["Si", 0.8333, 0.5, 0.4462], ["Si", 0.0, 0.8333, 0.4462], ["Si", 0.0, 0.3333, 0.4462], ["C", 1.0, 0.5, 0.4322], ["C", 0.1667, 0.8333, 0.4322], ["C", 0.0, 0.0, 0.4322], ["C", 0.1667, 0.3333, 0.4322], ["C", 0.3333, 0.6667, 0.4322], ["C", 0.3333, 0.1667, 0.4322], ["C", 0.5, 0.5, 0.4322], ["C", 0.6667, 0.8333, 0.4322], ["C", 0.5, 1.0, 0.4322], ["C", 0.6667, 0.3333, 0.4322], ["C", 0.8333, 0.6667, 0.4322], ["C", 0.8333, 0.1667, 0.4322], ["Si", 1.0, 0.5, 0.3896], ["Si", 0.1667, 0.8333, 0.3896], ["Si", 0.0, 0.0, 0.3896], ["Si", 0.1667, 0.3333, 0.3896], ["Si", 0.3333, 0.6667, 0.3896], ["Si", 0.3333, 0.1667, 0.3896], ["Si", 0.5, 0.5, 0.3896], ["Si", 0.6667, 0.8333, 0.3896], ["Si", 0.5, 1.0, 0.3896], ["Si", 0.6667, 0.3333, 0.3896], ["Si", 0.8333, 0.6667, 0.3896], ["Si", 0.8333, 0.1667, 0.3896], ["C", 0.1667, 0.6667, 0.3754], ["C", 0.3333, 0.0, 0.3754], ["C", 0.1667, 0.1667, 0.3754], ["C", 0.3333, 0.5, 0.3754], ["C", 0.5, 0.8333, 0.3754], ["C", 0.5, 0.3333, 0.3754], ["C", 0.6667, 0.6667, 0.3754], ["C", 0.8333, 0.0, 0.3754], ["C", 0.6667, 0.1667, 0.3754], ["C", 0.8333, 0.5, 0.3754], ["C", 0.0, 0.8333, 0.3754], ["C", 0.0, 0.3333, 0.3754], ["H", 0.1667, 0.6667, 0.3514], ["H", 0.3333, 0.0, 0.3514], ["H", 0.1667, 0.1667, 0.3514], ["H", 0.3333, 0.5, 0.3514], ["H", 0.5, 0.8333, 0.3514], ["H", 0.5, 0.3333, 0.3514], ["H", 0.6667, 0.6667, 0.3514], ["H", 0.8333, 0.0, 0.3514], ["H", 0.6667, 0.1667, 0.3514], ["H", 0.8333, 0.5, 0.3514], ["H", 0.0, 0.8333, 0.3514], ["H", 0.0, 0.3333, 0.3514], ["Si", 0.0026, 0.5024, 0.9998], ["Si", 0.1617, 0.8309, 0.0017], ["Si", 0.003, 0.0041, 0.0008], ["Si", 0.1777, 0.3324, 0.9988], ["Si", 0.3345, 0.666, 0.0006], ["Si", 0.3299, 0.1585, 0.0008], ["Si", 0.5085, 0.5039, 0.999], ["Si", 0.6671, 0.8351, 0.0009], ["Si", 0.4944, 0.9961, 0.9988], ["Si", 0.6693, 0.3328, 0.9996], ["Si", 0.8349, 0.6711, 0.0015], ["Si", 0.8397, 0.1686, 0.9977], ["C", 0.1668, 0.6667, 0.0143], ["C", 0.3315, 0.9962, 0.0152], ["C", 0.169, 0.1658, 0.0152], ["C", 0.3397, 0.5008, 0.0135], ["C", 0.5003, 0.8346, 0.0142], ["C", 0.5007, 0.3313, 0.0121], ["C", 0.6677, 0.6677, 0.015], ["C", 0.8356, 0.0035, 0.0134], ["C", 0.669, 0.1655, 0.0117], ["C", 0.8332, 0.5004, 0.0138], ["C", 0.9998, 0.8356, 0.0154], ["C", 0.0061, 0.3344, 0.0123], ["Si", 0.1665, 0.6666, 0.0567], ["Si", 0.3326, 0.9988, 0.057], ["Si", 0.1668, 0.1662, 0.0569], ["Si", 0.3349, 0.5, 0.0562], ["Si", 0.4997, 0.8337, 0.0564], ["Si", 0.5001, 0.3332, 0.0561], ["Si", 0.6661, 0.6665, 0.0569], ["Si", 0.8339, 0.0014, 0.0563], ["Si", 0.6674, 0.1661, 0.0557], ["Si", 0.833, 0.4999, 0.0565], ["Si", 0.0, 0.8341, 0.0572], ["Si", 0.0013, 0.3331, 0.0557], ["C", 0.1667, 0.5, 0.0706], ["C", 0.3333, 0.8333, 0.0706], ["C", 0.1667, 1.0, 0.0706], ["C", 0.3333, 0.3333, 0.0706], ["C", 0.5, 0.6667, 0.0706], ["C", 0.5, 0.1667, 0.0706], ["C", 0.6667, 0.5, 0.0706], ["C", 0.8333, 0.8333, 0.0706], ["C", 0.6667, 1.0, 0.0706], ["C", 0.8333, 0.3333, 0.0706], ["C", 0.0, 0.6667, 0.0706], ["C", 0.0, 0.1667, 0.0706], ["Si", 0.1667, 0.5, 0.1132], ["Si", 0.3333, 0.8333, 0.1132], ["Si", 0.1667, 1.0, 0.1132], ["Si", 0.3333, 0.3333, 0.1132], ["Si", 0.5, 0.6667, 0.1132], ["Si", 0.5, 0.1667, 0.1132], ["Si", 0.6667, 0.5, 0.1132], ["Si", 0.8333, 0.8333, 0.1132], ["Si", 0.6667, 1.0, 0.1132], ["Si", 0.8333, 0.3333, 0.1132], ["Si", 0.0, 0.6667, 0.1132], ["Si", 0.0, 0.1667, 0.1132], ["C", 0.1667, 0.6667, 0.1274], ["C", 0.3333, 0.0, 0.1274], ["C", 0.1667, 0.1667, 0.1274], ["C", 0.3333, 0.5, 0.1274], ["C", 0.5, 0.8333, 0.1274], ["C", 0.5, 0.3333, 0.1274], ["C", 0.6667, 0.6667, 0.1274], ["C", 0.8333, 0.0, 0.1274], ["C", 0.6667, 0.1667, 0.1274], ["C", 0.8333, 0.5, 0.1274], ["C", 0.0, 0.8333, 0.1274], ["C", 0.0, 0.3333, 0.1274], ["Si", 0.1667, 0.6667, 0.1698], ["Si", 0.3333, 0.0, 0.1698], ["Si", 0.1667, 0.1667, 0.1698], ["Si", 0.3333, 0.5, 0.1698], ["Si", 0.5, 0.8333, 0.1698], ["Si", 0.5, 0.3333, 0.1698], ["Si", 0.6667, 0.6667, 0.1698], ["Si", 0.8333, 0.0, 0.1698], ["Si", 0.6667, 0.1667, 0.1698], ["Si", 0.8333, 0.5, 0.1698], ["Si", 0.0, 0.8333, 0.1698], ["Si", 0.0, 0.3333, 0.1698], ["C", 1.0, 0.5, 0.1838], ["C", 0.1667, 0.8333, 0.1838], ["C", 0.0, 0.0, 0.1838], ["C", 0.1667, 0.3333, 0.1838], ["C", 0.3333, 0.6667, 0.1838], ["C", 0.3333, 0.1667, 0.1838], ["C", 0.5, 0.5, 0.1838], ["C", 0.6667, 0.8333, 0.1838], ["C", 0.5, 1.0, 0.1838], ["C", 0.6667, 0.3333, 0.1838], ["C", 0.8333, 0.6667, 0.1838], ["C", 0.8333, 0.1667, 0.1838], ["Si", 1.0, 0.5, 0.2264], ["Si", 0.1667, 0.8333, 0.2264], ["Si", 0.0, 0.0, 0.2264], ["Si", 0.1667, 0.3333, 0.2264], ["Si", 0.3333, 0.6667, 0.2264], ["Si", 0.3333, 0.1667, 0.2264], ["Si", 0.5, 0.5, 0.2264], ["Si", 0.6667, 0.8333, 0.2264], ["Si", 0.5, 1.0, 0.2264], ["Si", 0.6667, 0.3333, 0.2264], ["Si", 0.8333, 0.6667, 0.2264], ["Si", 0.8333, 0.1667, 0.2264], ["C", 0.1667, 0.6667, 0.2406], ["C", 0.3333, 0.0, 0.2406], ["C", 0.1667, 0.1667, 0.2406], ["C", 0.3333, 0.5, 0.2406], ["C", 0.5, 0.8333, 0.2406], ["C", 0.5, 0.3333, 0.2406], ["C", 0.6667, 0.6667, 0.2406], ["C", 0.8333, 0.0, 0.2406], ["C", 0.6667, 0.1667, 0.2406], ["C", 0.8333, 0.5, 0.2406], ["C", 0.0, 0.8333, 0.2406], ["C", 0.0, 0.3333, 0.2406], ["H", 0.1667, 0.6667, 0.2646], ["H", 0.3333, 0.0, 0.2646], ["H", 0.1667, 0.1667, 0.2646], ["H", 0.3333, 0.5, 0.2646], ["H", 0.5, 0.8333, 0.2646], ["H", 0.5, 0.3333, 0.2646], ["H", 0.6667, 0.6667, 0.2646], ["H", 0.8333, 0.0, 0.2646], ["H", 0.6667, 0.1667, 0.2646], ["H", 0.8333, 0.5, 0.2646], ["H", 0.0, 0.8333, 0.2646], ["H", 0.0, 0.3333, 0.2646], ["O", 0.6593, 0.7359, 0.8641], ["Al", 0.8525, 0.3555, 0.9452], ["Al", 0.0631, 0.4146, 0.7422], ["Sc", 0.7498, 0.1655, 0.7715], ["Al", 0.0058, 0.739, 0.8502], ["O", 0.6588, 0.7339, 0.7512], ["O", 0.6554, 0.3853, 0.7476], ["O", 0.8346, 0.0211, 0.7507], ["O", 0.8373, 0.8482, 0.6975], ["O", 0.0169, 0.486, 0.6552], ["O", 0.2412, 0.1783, 0.8675], ["O", 0.6352, 0.9463, 0.7046], ["O", 0.9938, 0.1561, 0.6952], ["Al", 0.1492, 0.9983, 0.8803], ["Al", 0.8205, 0.9996, 0.7087], ["O", 0.3113, 0.0988, 0.8036], ["Al", 0.5289, 0.3604, 0.6769], ["O", 0.6926, 0.4735, 0.9076], ["Al", 0.9265, 0.1717, 0.9196], ["Al", 0.4902, 0.6618, 0.737], ["O", 0.559, 0.3154, 0.8564], ["Al", 0.3691, 0.6995, 0.929], ["O", 0.4787, 0.4833, 0.6526], ["O", 0.3251, 0.6559, 0.965], ["O", 0.3221, 0.3336, 0.6967], ["O", 0.1274, 0.2773, 0.7482], ["O", 0.3903, 0.4544, 0.8734], ["Al", 0.6852, 0.6737, 0.8275], ["O", 0.6488, 0.9594, 0.7959], ["O", 0.4828, 0.648, 0.6973], ["Al", 0.7103, 0.4547, 0.7838], ["Al", 0.6459, 0.228, 0.8367], ["Al", 0.5195, 0.2191, 0.7349], ["O", 0.8372, 0.795, 0.9183], ["O", 0.633, 0.8058, 0.6533], ["Sc", 0.3203, 0.9567, 0.8256], ["O", 0.4768, 0.9792, 0.6526], ["O", 0.0723, 0.7849, 0.8125], ["O", 0.5336, 0.0422, 0.8376], ["Al", 0.1064, 0.3573, 0.8106], ["Al", 0.1576, 0.1545, 0.6773], ["O", 0.0133, 0.0115, 0.9634], ["Al", 0.3023, 0.3273, 0.7364], ["O", 0.8402, 0.6967, 0.965], ["O", 0.8159, 0.8173, 0.8039], ["O", 0.6795, 0.3355, 0.9602], ["Al", 0.5722, 0.3902, 0.937], ["Al", 0.4368, 0.5066, 0.7962], ["Al", 0.2556, 0.7405, 0.8806], ["O", 0.1104, 0.4804, 0.783], ["O", 0.8517, 0.1942, 0.6529], ["O", 0.5299, 0.6947, 0.9171], ["O", 0.2056, 0.3165, 0.9637], ["Sc", 0.197, 0.6944, 0.7738], ["O", 0.9183, 0.3352, 0.9102], ["O", 0.4644, 0.9896, 0.963], ["O", 0.1684, 0.8419, 0.6537], ["Al", 0.5054, 0.847, 0.6765], ["Al", 0.3331, 0.0153, 0.6773], ["O", 0.4053, 0.4907, 0.7558], ["O", 0.0783, 0.3609, 0.8532], ["Al", 0.3045, 0.955, 0.9432], ["O", 0.8312, 0.7088, 0.6519], ["O", 0.2591, 0.8961, 0.7544], ["O", 0.1418, 0.835, 0.9642], ["O", 0.2109, 0.8822, 0.866], ["Al", 0.4213, 0.3076, 0.8778], ["O", 0.0727, 0.5868, 0.7337], ["Al", 0.2457, 0.0419, 0.7682], ["Al", 0.0067, 0.1193, 0.7678], ["Al", 0.9788, 0.4243, 0.874], ["Al", 0.7199, 0.8672, 0.777], ["O", 0.6467, 0.3435, 0.652], ["O", 0.3501, 0.8636, 0.6984], ["O", 0.8042, 0.3525, 0.8591], ["O", 0.025, 0.0063, 0.6515], ["O", 0.6611, 0.5243, 0.6971], ["O", 0.1135, 0.2324, 0.9104], ["Al", 0.9957, 0.8528, 0.6781], ["Al", 0.8154, 0.8688, 0.8844], ["O", 0.8304, 0.0301, 0.896], ["Sc", 0.1428, 0.6574, 0.6892], ["O", 0.3176, 0.1319, 0.964], ["O", 0.8738, 0.3052, 0.7403], ["O", 0.1692, 0.3267, 0.652], ["O", 0.9749, 0.8846, 0.8661], ["Al", 0.4666, 0.6489, 0.8786], ["O", 0.055, 0.9798, 0.7697], ["O", 0.6691, 0.8327, 0.9651], ["O", 0.5485, 0.083, 0.7494], ["O", 0.3202, 0.8344, 0.9167], ["O", 0.3517, 0.2017, 0.7478], ["O", 0.2684, 0.5889, 0.8978], ["O", 0.8106, 0.6146, 0.8465], ["O", 0.333, 0.6574, 0.6547], ["Al", 0.6855, 0.6902, 0.6797], ["O", 0.1678, 0.0073, 0.6954], ["O", 0.987, 0.5006, 0.9635], ["O", 0.3246, 0.1625, 0.6519], ["O", 0.0556, 0.6168, 0.8703], ["O", 0.5258, 0.6856, 0.8129], ["O", 0.9828, 0.6982, 0.6971], ["O", 0.2785, 0.3836, 0.8131], ["Al", 0.1965, 0.3258, 0.875], ["O", 0.8523, 0.1906, 0.9587], ["Al", 0.5072, 0.8485, 0.8227], ["Al", 0.9548, 0.7996, 0.7867], ["Al", 0.7285, 0.4621, 0.8701], ["Sc", 0.8449, 0.5486, 0.7255], ["O", 0.4065, 0.2798, 0.9177], ["Al", 0.0093, 0.3141, 0.6737], ["Al", 0.3295, 0.4946, 0.6768], ["O", 0.9594, 0.1922, 0.7979], ["O", 0.3375, 0.7992, 0.8064], ["O", 0.8675, 0.6226, 0.7701], ["O", 0.1617, 0.9906, 0.9201], ["O", 0.1553, 0.4574, 0.6994], ["O", 0.7144, 0.3041, 0.801], ["Al", 0.2189, 0.1919, 0.9389], ["Al", 0.6753, 0.7072, 0.9416], ["O", 0.4199, 0.7709, 0.8599], ["Al", 0.988, 0.8518, 0.9447], ["Al", 0.4187, 0.9088, 0.7362], ["O", 0.387, 0.7394, 0.7489], ["O", 0.4791, 0.1888, 0.6968], ["O", 0.5519, 0.5166, 0.961], ["O", 0.6015, 0.504, 0.8049]]}, "definitions": "The barrier for holes is the channel's valence edge less the insulator's, and that for electrons is the insulator's conduction edge less the channel's. By our own rule, the glass's valence edge passes over one filled level for every 20 anions, which in oxides usually puts it 0.2 to 0.7 eV under the highest, and with nitrogen can put it further. Its conduction edge passes over up to as many empty levels that are spread over fewer than ten atoms.", "run_times": ["r²SCAN and HSE06 on the channel's crystal (8 atoms): 8 s on 16 vCPUs (Intel Xeon).", "melt, quench and vibrations of the glass with PET-MAD, 6 runs (125 atoms): 1,288 to 2,532 s each on 4 vCPUs (AMD EPYC, Intel Xeon).", "r²SCAN relaxation of the glass in the DFT code, 6 runs (125 atoms): 91 to 264 s each on 16 vCPUs (AMD EPYC).", "levels of the glass in the DFT code, once with HSE06 and twice with dielectric-dependent PBE0, 6 runs (125 atoms): 146 to 462 s each on 16 vCPUs (AMD EPYC, Intel Xeon).", "melt and quench of the insulator on the channel with PET-MAD, 10 runs (295 atoms): 708 to 4,097 s each on 16 vCPUs (AMD EPYC, Intel Xeon).", "r²SCAN relaxation of the stack in the DFT code, 10 runs (391 atoms): 145 to 469 s each on 16 vCPUs (AMD EPYC, Intel Xeon)."]}